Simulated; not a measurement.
{"formula": "SrNiAuSn2", "space_group": "P4/nmm", "property": "Mössbauer parameters", "of": {"nucleus": "197Au"}, "method": {"name": "r²SCAN", "program": "dft", "known_error": "Those of linear gold(I) were 11 to 38% too small, and those of square-planar gold(III) up to 1.9 mm/s off, most of all where the measured one is near zero."}, "notes": ["Spin–orbit coupling is left out, which can move the gradients at and beside Au and Sn. In our tests it moved some heavy elements' by next to nothing, and Bi's in Bi₂Se₃ by over half.", "The line was fitted to shifts from −1.47 to +2.45 mm/s, so one outside that range may be further off."], "structure": {"origin_choice": 2, "cell": {"a": 4.633, "c": 10.482}, "sites": [["Sr", "2c", 0.25, 0.25, 0.2472], ["Ni", "2c", 0.25, 0.25, 0.6106], ["Au", "2a", 0.75, 0.25, 0], ["Sn", "2b", 0.75, 0.25, 0.5], ["Sn", "2c", 0.25, 0.25, 0.8496]], "relaxed_in": "r²SCAN", "starting_structure": "a guess, made by putting other elements into a known structure and scaling its cell"}, "values": {"sites": {"Au": {"isomer_shift_mm_per_s": null, "quadrupole_splitting_mm_per_s": -0.6, "Vzz_1e21_V_per_m2": -5.63, "asymmetry": 0, "Vzz_axis": "along c"}}}, "ground_state": {"method": "r²SCAN", "program": "dft", "energy_above_hull_meV_per_atom": 58, "magnetic_order": "none"}, "notes_on_the_results": {"notes": ["The parameters are for atoms at rest. Velocities are for the γ ray of 77.3 keV. The splitting has the sign of eQVzz, for the ground level's tabulated quadrupole moment Q of +547 mb (Stone, IAEA, INDC(NDS)-0833, 2021).", "At Au the isomer shift comes out as +2.64 mm/s.", "By Löwdin's projections in the DFT code, Au's d orbitals hold 9.66 electrons, and dxy + dx²−y² − (dxz + dyz)/2 − dz² is +0.03, with z along the axis of Vzz. These counts move charge from anions to cations, so they compare only between sites with like neighbours, and to about 0.03 electron. A positive imbalance makes Vzz more positive, but uneven p orbitals, which aren't counted, often outweigh it.", "The isomer shift is against a source in Pt, from the density at the nucleus by a straight line that is fitted to the measured shifts of 12 sites. It misses those by nearly a fifth of their range, so the shift isn't given as a value."]}, "run_times": {"this_property": ["r²SCAN single point with electric field gradients (10 atoms, 1,800 k-points): 2.6 min on 4 vCPUs (Intel Xeon).", "r²SCAN single point with electric field gradients on a coarser k-mesh as a check (10 atoms, 784 k-points): 2.4 min on 4 vCPUs (Intel Xeon).", "r²SCAN single point (10 atoms, 384 k-points): 32 s on 4 vCPUs (AMD EPYC).", "Together these used 22 vCPU-minutes."]}}